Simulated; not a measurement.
{"formula": "Bi4Ta2O11", "space_group": "P-1", "property": "point defect", "of": {"defect": "interstitial Ta"}, "method": {"name": "r²SCAN supercell at one k-point, searched from several starting structures in PBEsol, relaxed in VASP, given its energies by single points in our DFT code, corrected for its size, and set against HSE06's band edges", "program": "VASP 6.6.1 for the supercells' structures, with our DFT code for their energies, our DFT code for the band edges and the permittivity, and pydefect 0.10.1 for the correction", "known_error": "This sort of defect wasn't checked systematically, but donors' levels deeper than 0.1 eV were 0.4 eV from measured ones on average, and anion vacancies' 0.6 eV; formation energies were 0.5 eV off for Schottky and Frenkel pairs, nearly all in halides, and a like calculation of neutral oxygen vacancies was 0.8 eV off. All those tests but the oxygen vacancies' had VASP's energies for the supercells, and not our DFT code's. The cells weren't relaxed again in our DFT code, which would usually change the energies only slightly. A capture's relaxation and emission peak are more sensitive to that."}, "notes": ["Charges from +5 to +1 were calculated, in a supercell of 68 atoms whose images lie 10.1 Å apart. There, at one mean-value k-point, away from Γ, VASP relaxed 13 defect structures with PBEsol, and then, with r²SCAN, the best at each charge that the defect held. A relaxation stops, often at its first step in the second functional, once it is predicted to gain under 4 meV more in the first or 8 meV in the second, and that gain is counted. One that runs out of steps may have up to 50 meV left. The size correction (after Kumagai and Oba) uses a static permittivity of 33 to 89 by axis.", "The remaining notes are on the crystal's structure and ground state.", "With spin–orbit coupling a gap in r²SCAN is usually too narrow, so it needn't be nearer the real one than the gap without."], "caution": "Some of these results are doubtful; see the notes after them.", "values": {"host_band_gap_eV": 4.06, "stable_charges": null, "transition_levels": [{"charges": "+5/+4", "above_valence_band_eV": 2.44, "below_conduction_band_eV": 1.62}, {"charges": "+4/+3", "above_valence_band_eV": 2.56, "below_conduction_band_eV": 1.5}, {"charges": "+3/+1", "above_valence_band_eV": null, "below_conduction_band_eV": null}], "formation_energy_with_fermi_level_at_valence_band_top_eV": {"+5": -6.83, "+4": -4.38, "+3": -1.82, "+2": null, "+1": 4.51}, "formation_energy_with_fermi_level_in_mid_gap_eV": 3.32, "growth_for_these_energies": {"favours_the_defect": "most", "chemical_potentials_from_elements_at_0_K_eV": {"Ta": -5.82}, "in_equilibrium_with": ["elemental Bi", "solid BiTaO₄ from the Materials Project"]}, "opposite_growth": {"chemical_potentials_from_elements_at_0_K_eV": {"Ta": -8.61}, "in_equilibrium_with": ["O₂ gas at 1000 K and 1 bar", "solid Bi₃TaO₇ (structure by analogy)"], "adds_to_formation_energy_eV": 2.79}, "unpaired_electrons": {"+5": 0, "+4": 1, "+3": 0, "+1": 0}, "capture_of_a_carrier": {"charge_before": 4, "captures": "hole", "zero_phonon_line_eV": 2.44, "relaxation_energy_eV": 0.89, "mean_phonon_energy_meV": null, "huang_rhys_factor": null, "classical_barrier_to_nonradiative_capture_eV": null, "emission_peak_if_radiative_eV": 1.56, "emission_width_at_300_K_eV": 0.59}}, "structure": {"cell": {"a": 6.613, "b": 7.668, "c": 9.942, "alpha": 79.01, "beta": 89.57, "gamma": 89.87}, "sites": [["Bi", "2i", 0.0679, 0.0488, 0.3169], ["Bi", "2i", 0.1096, 0.5459, 0.3317], ["Bi", "2i", 0.2491, 0.8732, 0.023], ["Bi", "2i", 0.2644, 0.3749, 0.0196], ["Ta", "2i", 0.4105, 0.2024, 0.6906], ["Ta", "2i", 0.4155, 0.703, 0.6865], ["O", "2i", 0.0408, 0.0875, 0.1049], ["O", "2i", 0.0947, 0.6131, 0.118], ["O", "2i", 0.1316, 0.2576, 0.651], ["O", "2i", 0.1315, 0.6565, 0.673], ["O", "2i", 0.2832, 0.2691, 0.2623], ["O", "2i", 0.2862, 0.8542, 0.2629], ["O", "2i", 0.3428, 0.9464, 0.713], ["O", "2i", 0.3884, 0.1754, 0.8947], ["O", "2i", 0.4123, 0.6335, 0.9014], ["O", "2i", 0.4821, 0.4537, 0.685], ["O", "2i", 0.4941, 0.7823, 0.4998]], "relaxed_in": "r²SCAN", "starting_structure": "a calculated one from the Materials Project"}, "ground_state": {"method": "r²SCAN", "program": "our DFT code", "energy_above_hull_meV_per_atom": 0, "magnetic_order": "none"}, "notes_on_the_results": {"notes": ["Aligned by the mean electrostatic potential, HSE06's valence-band top lies 0.52 eV below r²SCAN's, and its conduction-band bottom 0.25 eV above r²SCAN's, whose gap is 3.29 eV with the supercell's settings. These values leave out spin–orbit coupling, which narrows the ground state's gap by 0.38 eV. Unless it is said below, a deep level stays put while those edges move, so its depth changes by that edge's shift.", "The formation energies and levels are from single points in our DFT code with r²SCAN, at the same k-point, on the structures that VASP relaxed: the perfect cell's and the defect's at charges of +5, +4, +3, +2 and +1. The elements' energies are our DFT code's too, as the chemical potentials are. The structures, the spins, the orbitals that decide which states count, the band masses and the relaxation that follows a capture are VASP's. So are r²SCAN's own gap and band edges above, and the energy by which the perfect crystal traps a carrier, which therefore compares only roughly with the energies here.", "It isn't known whether the defect can turn negative.", "At a charge of +3, it has 5 O at 1.91 to 2.09 Å, and one Bi atom has moved 0.8 Å away from it. At a charge of +4, with one unpaired electron and 51% of the atoms' spin on one Bi, it has 5 O at 1.92 to 2.06 Å, and 2 Bi atoms have moved 0.7 to 0.9 Å away from it. At a charge of +1, it has 5 O at 1.95 to 2.18 Å, and one Bi atom has moved 0.9 Å away from it. At a charge of +5, it has 7 O at 1.99 to 2.33 Å, and one Bi atom has moved 1.0 Å away from it.", "From its element at 0 K, whatever else that would form, it costs 5.82 eV less.", "At a charge of +4 the defect can capture a hole from the valence-band top, which frees 2.44 eV. The atoms then rearrange, by 53.3 amu^½ Å in mass-weighted distance, and give 0.89 eV to phonons, so the emission peaks at 1.56 eV. Of that relaxation, 0.46 eV is the correction for the cell's size, mostly for the ions' polarisation beyond it. The motion and its forces are only those within the cell. An atom moves by 1.5 Å or more, so that distance is too long if a like site lies nearer. By the forces that set off that motion, the phonons' mean energy is 56 meV, and so the Huang–Rhys factor is 16. That makes the band 0.53 eV wide at half its height in the cold, and 0.59 eV at 300 K. The two states' parabolas cross 0.68 eV up, which is the classical barrier to capture without light. Any error in HSE06's gap passes into these energies. One pair of parabolas doesn't describe so long a move, so the phonons' energy, the Huang–Rhys factor and the barrier can't be trusted. The hole is taken from its band's edge, though by this method it first traps itself in this crystal, by 0.60 eV, which would lower the zero-phonon line by as much. In our tests in GaN, this method's emission peaks were 0.15 to 0.9 eV too low.", "Where Ta has a partly filled d or f shell, its levels are less sure, since r²SCAN misplaces such a shell. At a charge of +5 the correction for the cell's size is 1.0 eV. It takes the charge as a point, and hasn't been tested here at so high a charge, so what rests on that state is less sure than usual.", "These further numbers aren't settled. With a calculated band mass of 1.8 free-electron masses, a hydrogen-like model would bind the electron at a charge of 0 by under 0.01 eV.", "No charge more negative than +1 was calculated. The defect may rearrange again to take more carriers, so which of those are stable isn't known.", "These numbers aren't settled, and are only for information. With the Fermi level at the valence-band top, the formation energy came out at 8.56 eV or less at a charge of 0. A bound isn't a run's energy, but that of the next charge with a weakly bound carrier added.", "O₂ is taken as no richer than at 1000 K and 1 bar, and all else is at 0 K. With the Fermi level near enough to the valence-band top its energy is below zero, so it would form until it had pushed the Fermi level back.", "The charge +4 is stable by only 0.06 eV, which is within this method's error, so it may not be stable at all. Each charge's spin was chosen in PBEsol, at a k-point that splits degenerate levels, so a higher one may be the true one. Only its likeliest places were calculated, so a lower one may have been missed. Only the nearest neighbours are listed, so longer bonds may be left out. In such a compound of Bi and Ta, HSE06's gap may be too wide as well as too narrow, and the levels' depths err with it. The edges' error also passes into the formation energies of charged states, and of those with a shallow or localised carrier.", "At some charges this defect may be lower with a carrier that traps itself beside it, since such a trap wasn't sought at every charge. So the values that this is likeliest to change aren't given, and the others are for the structures that were found.", "The remaining notes are on the crystal's structure and ground state.", "The ground state's band edges weren't searched for again with spin–orbit coupling, so its gap with that may be too wide.", "Without spin–orbit coupling, a wide gap in r²SCAN of an oxide of Bi is typically within about 10% of the measured edge of absorption."]}, "run_times": {"this_property": ["Our DFT code, r²SCAN single point (34 atoms, 18 k-points): 9 s on 16 vCPUs (AMD EPYC).", "Our DFT code, r²SCAN single point, 6 runs (1 k-point): from 22 s to 69 s (both of those: 69 atoms, charged cell) on 4 vCPUs, summing to 4.5 min.", "Our DFT code, HSE06 single point with band energies (34 atoms, 18 k-points, bands at 2 k-points): 4.4 min on 16 vCPUs (AMD EPYC).", "Our DFT code, r²SCAN single point with band energies (34 atoms, 48 k-points, bands at 4 k-points): 16 s on 16 vCPUs (AMD EPYC).", "Our DFT code, r²SCAN DFPT Γ-point phonons, permittivity and Born charges with their ground state (34 atoms, 18 k-points, further k-points of its own for the field's response): 2.5 min on 16 vCPUs (AMD EPYC).", "pydefect, finite-size charge corrections, 20 runs: 2 to 4 s each on 4 vCPUs, summing to 48 s.", "Its runs, timed or not, include those on the perfect crystal, and any on an element, but not those behind its hull of competing phases."]}}